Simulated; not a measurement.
{"material": "amorphous Si₂₀Sb₈Te₇₂", "family": "chalcogenide glasses", "design": {"Ge": 0, "As": 0, "Sb": 8, "Si": 20, "Ga": 0, "chalcogens": {"Te": 100}}, "nominal_atomic_percent": {"Si": 20, "Sb": 8, "Te": 72.0}, "method": "One small cell of this glass, which a learned potential quenched from the melt. r²SCAN-D3 in the DFT code relaxed the atoms without spin, in a cell whose volume the potential had set, and HSE06 was run on the result. A gap lies between a cell's highest filled and lowest empty levels at Γ. The gap without tail states leaves about four orbitals per hundred atoms out of each band. The formation energy is from the elements' crystals, with no correction. The quench is many orders of magnitude faster than any real melt's, and the glass has no hydrogen or pores, so a deposited film may be denser or lighter. This composition may crystallise or unmix when it is really melted. In tests r²SCAN-D3 lowered the potential's resting cells by 20 to 75 meV/atom, so the potential's structures are approximate. No glass with Sb and without Ge was compared with measurements. In such selenides this potential has given Sb four Se at 2.72 Å, where measured Ge–Ga–Sb–Se glasses have three at 2.58 Å, so this network may be its artefact.", "check_against_measurements": "None of these values has been checked against measurements.", "atoms_in_the_cell": {"Sb": 6, "Si": 16, "Te": 57}, "shows_crystalline_order": false, "formation_energy_ev_per_atom": 0.022, "r2scan_gap_ev": 0.548, "r2scan_gap_without_tail_states_ev": 1.333, "hse06_gap_ev": 0.86, "hse06_gap_without_tail_states_ev": 1.712, "relaxation": {"converged": true, "steps": 41, "energy_change_ev": -2.538, "largest_force_left_ev_per_angstrom": 0.041}, "structure_from_the_learned_potential": {"cubic_cell_side_angstrom": 14.224, "positions_angstrom": {"Sb": [[6.149, 2.359, 10.485], [11.633, 0.144, 4.11], [11.299, 7.879, 10.873], [5.097, 5.286, 0.216], [0.942, 4.419, 2.643], [1.337, 1.705, 8.938]], "Si": [[10.025, 13.575, 10.608], [11.159, 13.956, 7.595], [3.844, 13.612, 3.648], [3.66, 11.929, 2.014], [3.398, 12.127, 13.053], [13.442, 7.039, 4.527], [7.864, 9.03, 7.672], [4.431, 3.769, 7.388], [2.511, 9.977, 9.893], [3.429, 14.025, 11.634], [10.917, 11.813, 13.89], [4.521, 3.149, 3.923], [4.54, 9.353, 8.886], [6.522, 9.596, 5.773], [10.515, 1.161, 14.031], [11.095, 7.029, 4.871]], "Te": [[9.5, 11.421, 11.822], [1.735, 12.162, 8.948], [5.056, 1.266, 12.89], [12.32, 12.379, 6.005], [8.788, 13.555, 8.399], [6.496, 4.981, 11.641], [7.494, 3.81, 1.446], [10.055, 9.313, 4.735], [1.388, 3.866, 13.949], [3.078, 2.322, 5.858], [11.495, 3.505, 3.08], [10.761, 5.865, 7.085], [0.435, 10.464, 3.329], [11.744, 3.37, 0.277], [4.203, 13.432, 9.315], [8.092, 6.509, 7.804], [12.755, 3.619, 11.396], [2.737, 9.771, 12.384], [7.405, 11.669, 4.629], [11.184, 1.868, 6.299], [2.57, 6.167, 13.178], [14.039, 6.946, 2.083], [8.841, 4.702, 13.141], [10.582, 7.914, 13.603], [6.966, 3.405, 4.434], [5.481, 11.895, 0.276], [4.637, 6.861, 9.232], [3.629, 5.41, 3.08], [3.492, 3.498, 9.748], [9.41, 12.013, 1.681], [9.954, 5.831, 2.991], [10.222, 9.878, 7.479], [5.605, 13.606, 5.444], [6.809, 2.981, 7.395], [3.053, 9.635, 2.816], [4.109, 1.408, 2.15], [8.769, 0.527, 1.531], [0.788, 8.253, 9.069], [13.814, 3.89, 8.791], [12.411, 9.835, 0.143], [4.125, 9.995, 6.496], [1.734, 12.798, 0.598], [7.883, 8.389, 2.018], [10.515, 5.105, 10.583], [1.185, 0.979, 11.683], [0.094, 4.963, 5.565], [9.242, 1.418, 11.834], [5.985, 7.938, 0.044], [0.187, 9.052, 5.703], [4.11, 6.146, 6.587], [0.025, 0.961, 3.48], [12.458, 13.796, 13.837], [14.018, 7.37, 11.486], [6.302, 7.647, 4.166], [6.79, 10.097, 9.711], [12.405, 13.863, 9.783], [1.616, 13.387, 4.893]]}}, "structure_relaxed_by_dft": {"cubic_cell_side_angstrom": 14.224, "positions_angstrom": {"Sb": [[6.489, 2.687, 10.186], [11.642, 14.219, 4.501], [11.021, 8.349, 11.04], [4.91, 5.748, 0.188], [0.461, 3.925, 3.301], [1.377, 1.805, 9.182]], "Si": [[10.214, 13.851, 10.931], [11.581, 13.944, 7.962], [3.55, 13.411, 3.42], [3.406, 11.763, 1.743], [3.509, 11.979, 12.724], [13.481, 6.8, 4.936], [7.624, 9.286, 7.249], [4.676, 3.705, 7.125], [2.459, 9.786, 9.56], [3.75, 13.761, 11.196], [11.25, 12.194, 14.207], [4.233, 2.785, 3.711], [4.438, 9.475, 8.355], [6.198, 9.365, 5.32], [10.274, 1.537, 0.009], [11.207, 6.999, 5.416]], "Te": [[9.522, 11.897, 12.356], [1.37, 11.918, 8.777], [6.052, 0.354, 11.789], [12.542, 12.272, 6.342], [9.12, 13.613, 8.663], [6.247, 5.277, 11.909], [6.861, 2.979, 0.968], [10.298, 9.18, 4.485], [1.468, 3.925, 14.206], [3.285, 1.983, 5.914], [11.221, 3.284, 3.549], [11.054, 6.877, 7.898], [0.09, 9.95, 3.073], [11.191, 3.806, 0.816], [3.774, 13.269, 8.734], [8.177, 6.95, 8.087], [13.48, 3.792, 12.572], [3.12, 9.58, 11.99], [6.776, 11.139, 3.588], [12.059, 1.859, 6.759], [2.363, 6.457, 13.445], [13.917, 6.54, 2.487], [8.68, 5.125, 13.326], [11.304, 8.353, 13.874], [6.743, 3.135, 3.755], [5.411, 11.979, 0.19], [5.067, 7.031, 8.753], [3.142, 5.003, 3.246], [3.757, 3.544, 9.549], [10.053, 12.141, 2.14], [9.6, 5.365, 4.325], [9.711, 10.599, 6.783], [5.637, 13.367, 4.829], [7.049, 3.021, 7.225], [2.721, 9.384, 2.236], [3.437, 1.229, 1.909], [8.512, 0.436, 1.413], [0.99, 7.798, 8.985], [14.216, 4.14, 9.9], [13.085, 10.47, 13.906], [3.814, 9.838, 5.967], [1.67, 12.718, 0.095], [7.805, 8.264, 1.972], [10.337, 5.587, 11.144], [1.751, 0.926, 11.812], [0.101, 4.714, 6.052], [9.586, 1.958, 11.791], [5.726, 8.463, 0.157], [0.202, 9.031, 5.681], [4.017, 6.045, 6.32], [14.03, 14.211, 3.0], [12.423, 0.21, 14.021], [13.76, 7.64, 11.315], [6.327, 7.163, 4.073], [6.533, 10.671, 9.064], [12.65, 13.756, 10.243], [1.549, 13.276, 4.975]]}}, "run_times": ["a learned potential's quench at 0.5 K/ps in LAMMPS, 4 melts to a run, 4 runs (400 atoms): 8,549 to 8,586 s each on 4 vCPUs (AMD EPYC).", "a learned potential's quench of 6 small cells in LAMMPS (79 atoms): 295 s on 4 vCPUs (AMD EPYC).", "r²SCAN-D3 relaxation, 6 runs (79 to 83 atoms): 109 to 739 s each on 16 vCPUs (AMD EPYC, Intel Xeon).", "r²SCAN-D3 single point, 6 runs (79 to 83 atoms): 10 to 18 s each on 16 vCPUs (AMD EPYC, Intel Xeon).", "HSE06 single point, 6 runs (79 to 83 atoms): 28 to 104 s each on 16 vCPUs (AMD EPYC, Intel Xeon)."]}